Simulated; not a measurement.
{"formula": "Ga1.75Ag0.25O3", "space_group": "C2/m", "property": "random alloy", "of": {"alloy": "(Ga1-xAgx)2O3", "x": 0.125}, "method": {"name": "r²SCAN on a special quasirandom cell of 60 atoms, at 0 K and without the entropy of mixing; the gap is HSE06's without spin–orbit coupling, from that cell's highest filled level to its lowest empty one", "program": "The DFT code, and icet 4.0 for the arrangement", "known_error": "In our one test on a compound with trivalent Cu, Ag or Au, the mixed-valent AgO, HSE06's gap was a few tenths of an eV narrower than the measured one, though it often overstates other metals' gaps between d levels."}, "notes": ["The gap is that of one small arrangement, whose outermost levels may lie on a few atoms, so it can differ in a larger cell.", "The cell holds only 3 Ag atoms, so it is a rough stand-in for a random alloy.", "The distances are means over each shared site's 4 or 6 nearest atoms.", "Ag could take 2 kinds of site, and which it prefers wasn't sought.", "The formation energy is relative to α-Ga, fcc Ag and O₂ molecules."], "caution": "Some of these results are doubtful; see the notes after them.", "values": {"band_gap_eV": 1.35, "mixing_energy_meV_per_atom": 44.0, "interaction_parameter_eV_per_shared_site": 1.006, "formation_energy_eV_per_atom": -1.763, "net_spin_moment_μB_per_atom": 0.0, "density_g_per_cm3": 6.07, "volume_Å3_per_atom": 10.78, "volume_above_vegards_law_percent": -0.1, "mean_nearest_neighbour_distances_Å": {"Ga–O": 1.95, "Ag–O": 2.1}}, "structure": {"cell": {"a": 12.056, "b": 3.101, "c": 5.971, "beta": 105.07}, "sites": [[{"Ga": 0.875, "Ag": 0.125}, "4i", 0.1025, 0, 0.3051], [{"Ga": 0.875, "Ag": 0.125}, "4i", 0.3456, 0, 0.18], ["O", "4i", 0.1671, 0, 0.6186], ["O", "4i", 0.1723, 0, 0.059], ["O", "4i", 0.4903, 0, 0.7497]], "relaxed_in": "r²SCAN", "starting_structure": "one between the relaxed Ga2O3 and Ag2O3, both begun in the structure of Ga2O3, which is a measured one from the Crystallography Open Database"}, "ground_state": {"method": "r²SCAN", "program": "dft", "energy_above_hull_meV_per_atom": 88}, "notes_on_the_results": {"notes": ["Ag2O3 keeps this space group, but differs much from Ga2O3 in its atoms' places or its cell's shape, and the mixing energy and Vegard's law are taken from that form.", "By a learned potential, Ag2O3 would distort in this structure and gain 94 meV per atom. Its energy and volume leave that out, while the alloy's cell was free to distort, so the mixing energy may be too low, and the departure from Vegard's law may be the distortion's.", "Among measured and predicted phases the hull is of Ga2O3 (C2/m), AgGaO2 (P6_3/mmc) and solid O2 (C2/m), and lies 44 meV per atom below those end members.", "Neither end member was found to have moments, and the cell was started with parallel spins on Ag. Another cell, which was started without spin, gave a mixing energy of 44.0 meV per atom, at x = 0.125. No other start was tried, so a lower state may exist.", "The cell ended with next to no moment.", "The structure is the supercell's average, in Ga2O3's symmetry, and the atoms lie up to 0.50 Å from its sites. A learned potential took the relaxation's first steps, and DFT finished it.", "In hindsight, the test on AgO probably shows no error of HSE06's."]}, "run_times": {"this_property": ["r²SCAN single point, 2 runs (10 atoms): 12 s (405 k-points) and 21 s (96 k-points, spin-polarised) on 4 vCPUs (Intel Xeon).", "r²SCAN relaxation (10 atoms, 96 k-points, 6 steps): 25 s on 4 vCPUs (Intel Xeon).", "r²SCAN single point with band energies, 3 runs (10 atoms, 96 k-points): from 13 s (bands at 34 k-points) to 35 s (bands at 179 k-points) on 4 vCPUs (Intel Xeon), summing to 63 s.", "The learned potential PET-MAD, first guess at the structure, which DFT may not use (10 atoms): 12 s on 4 vCPUs (AMD EPYC).", "r²SCAN single point, 13 runs (10 atoms): from 6 s (144 k-points, light settings) to 24 s (144 k-points, spin-polarised, light settings) on 4 vCPUs (Intel Xeon), summing to 3.4 min.", "r²SCAN single point, 7 runs: from 6 s (20 atoms, 80 k-points, spin-polarised, light settings) to 3.4 min (60 atoms, 150 k-points) on 16 vCPUs, summing to 7.1 min.", "r²SCAN relaxation, 7 runs: from 3 s (10 atoms, 120 k-points, 2 steps) to 6.8 min (60 atoms, 75 k-points, spin-polarised, 7 steps) on 16 vCPUs, summing to 18 min.", "r²SCAN single point with band energies, 4 runs: from 9 s (10 atoms, 392 k-points, bands at 451 k-points) to 1.9 min (60 atoms, 48 k-points, bands at 140 k-points) on 16 vCPUs, summing to 3.7 min.", "The learned potential PET-OMat, relaxations of the shaken end members, with the choice of their supercell (60 atoms): 53 s on 4 vCPUs (Intel Xeon).", "icet and the learned potential PET-OMat, search for a special quasirandom structure, and its relaxation to start DFT from (60 atoms): 38 s on 4 vCPUs (Intel Xeon).", "HSE06 single point with band energies (60 atoms, 18 k-points, bands at 3 k-points): 96 s on 32 vCPUs (Intel Xeon).", "Together these used 8.9 vCPU-hours.", "Its runs, timed or not, include those on its pure end members."]}}